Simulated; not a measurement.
{"formula": "NaTaCl6", "space_group": "P2_1/c", "property": "Bader charges", "method": {"name": "r²SCAN+rVV10, with Bader's analysis of the density", "program": "our DFT code", "known_error": "In our tests on over 100 crystals, our DFT code's and VASP's mean charges of an element differed by 0.01 e in the median, and by about 0.3 e at most, in perchlorates, where our DFT code's match a calculation with all the electrons."}, "notes": ["Sites are numbered by element in the order of the structure's list, and are given only where an element's atoms differ by 0.05 e or more.", "A Bader charge is not an oxidation state: in a salt it's usually smaller, and in an alloy it also counts how the atoms share the space.", "Our own script averages the atoms' charges, and gives any maximum of the density on a bond between two like atoms of a non-metal or metalloid to those atoms.", "The values leave out spin–orbit coupling.", "The remaining notes are on the crystal's structure and ground state.", "The gap of a halide in r²SCAN+rVV10 is typically 25 to 35% too narrow, by our tests."], "structure": {"cell": {"a": 6.334, "b": 6.8, "c": 18.701, "beta": 91.24}, "sites": [["Na", "4e", 0.2056, 0.1883, 0.2531], ["Ta", "4e", 0.2584, 0.7147, 0.6139], ["Cl", "4e", 0.0484, 0.0349, 0.846], ["Cl", "4e", 0.0819, 0.0083, 0.6542], ["Cl", "4e", 0.1086, 0.7473, 0.0032], ["Cl", "4e", 0.382, 0.6833, 0.7395], ["Cl", "4e", 0.4142, 0.0834, 0.0896], ["Cl", "4e", 0.4428, 0.106, 0.4097]], "relaxed_in": "r²SCAN+rVV10", "starting_structure": "a measured one from the Crystallography Open Database"}, "values": {"mean_charges_e": {"Na": 0.89, "Ta": 2.61, "Cl": -0.58}, "charges_of_unlike_sites_e": {"Cl1": -0.65, "Cl2": -0.65, "Cl3": -0.48, "Cl4": -0.68, "Cl5": -0.52, "Cl6": -0.52}, "mean_basin_volumes_Å3": {"Na": 9.2, "Ta": 10.8, "Cl": 30.1}}, "ground_state": {"method": "r²SCAN+rVV10", "program": "our DFT code", "energy_above_hull_meV_per_atom": 0, "magnetic_order": "none"}, "run_times": {"this_property": ["Our DFT code, r²SCAN+rVV10 single point with Bader charges (32 atoms, 50 k-points): 31 s on 16 vCPUs (AMD EPYC)."]}}